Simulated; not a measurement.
{"formula": "Ti2P", "space_group": "P-62m", "property": "orbital make-up of the electronic states", "method": {"name": "r²SCAN, with Löwdin's projections of the states", "program": "our DFT code", "known_error": "In our tests on 61 crystals, our DFT code and VASP agreed within 0.05 eV on a centre and 1 point on a share nine times in ten, but another choice of orbitals often changes a share by 10 to 60% of itself, and typically moves a centre by 0.1 eV, or by 0.3 for an early metal's d and 0.7 for a metal's p."}, "notes": ["Our DFT code projects the states on free atoms' orbitals, made orthogonal by Löwdin's method, and our own script averages over energy, so counts and shares are approximate.", "A shell's centre is the mean energy of the middle 80% of its filled states, over all its element's atoms, and its marks are the means around their 10% and 90% points. Its count includes its share of the bonds, so a formally empty shell has one too.", "Energies are from the Fermi level, and states are counted down to −17 eV. A shell may have gaps between its marks, so its centre is a mean and needn't be a level. Weight in a distant band can pull a mark far out, and the centre too.", "Densities of states are of both spins, and are converged to about 5%, except beside narrow peaks and in dips. Those at the Fermi level are averaged over about 0.1 eV, so beside a steep edge they take in its tail.", "The rest of the states lies in shells that aren't named, such as most elements' outer s, or in no orbital, as between the atoms. Most metals' empty p shells aren't projected on, so their neighbours' counts and shares take in part of that weight.", "The remaining notes are on the crystal's structure and ground state.", "A real form can lie above another if it is made at high pressure or temperature. DFT can also misrank two forms, as r²SCAN puts rutile above anatase, and hcp Co above bcc."], "caution": "The crystal's structure or ground state is in some doubt; see the notes after the results.", "structure": {"cell": {"a": 6.6, "c": 3.505}, "sites": [["Ti", "3f", 0.4079, 0, 0], ["Ti", "3g", 0.7462, 0, 0.5], ["P", "1a", 0, 0, 0], ["P", "2d", "1/3", "2/3", 0.5]], "relaxed_in": "r²SCAN", "starting_structure": "a calculated one from the Materials Project"}, "values": {"filled_shells": {"Ti 3d": {"electrons_per_atom": 3.1, "centre_eV": -2.14, "lower_mark_eV": -5.8, "upper_mark_eV": -0.6}, "P 3p": {"electrons_per_atom": 3.9, "centre_eV": -4.69, "lower_mark_eV": -6.2, "upper_mark_eV": -3.2}}, "states_at_the_fermi_level_per_eV_per_atom": 0.9, "mean_states_per_eV_per_atom_in_ranges_from_the_fermi_level": {"−1.5 to 0 eV": 0.65, "−0.3 to 0 eV": 0.42, "0 to 0.3 eV": 1.57, "0 to 1.5 eV": 0.94}, "shares_at_the_fermi_level_percent": {"Ti 3d": 90, "P 3p": 3, "the rest": 7}, "states_at_the_fermi_level_per_eV_per_atom_of_its_element": {"Ti 3d": 1.21, "P 3p": 0.082}}, "ground_state": {"method": "r²SCAN", "program": "our DFT code", "energy_above_hull_meV_per_atom": 13, "magnetic_order": "none"}, "notes_on_the_results": {"notes": ["Within 1.5 eV of the Fermi level the density of states, per eV and atom and averaged over about 0.1 eV, is highest (1.61) at +0.10 eV. It stays above half of that from −0.03 to +0.42 eV. Within 1.5 eV of the Fermi level it is lowest (0.27) at −0.60 eV.", "The remaining notes are on the crystal's structure and ground state.", "The crystal lies 13 meV per atom above another structure of this formula, one from OQMD in space group Pnma."]}, "run_times": {"this_property": ["Our DFT code, r²SCAN single point with density of states (9 atoms, 360 k-points, 2,736-point k-mesh for the density of states): 16 s on 16 vCPUs (AMD EPYC)."]}}